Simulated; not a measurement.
{"formula": "ScTaN2", "space_group": "R3m", "property": "plasma frequency and Fermi velocity", "method": {"name": "r²SCAN", "program": "The DFT code and BoltzTraP2 26.3.1", "known_error": "In our tests on 28 metals, its plasma frequencies missed the measured ones by 13% in the median and were mostly too high, most of all in the magnets Fe and FeSn, at 1.7 and 2.6 times the measured."}, "caution": "Some of these results are doubtful; see the notes after them.", "values": {"plasma_frequency_eV": null, "rms_fermi_velocity_1e5_m_per_s": null, "resistivity_times_mean_free_path_1e-16_ohm_m2": null}, "structure": {"cell": {"a": 3.047, "c": 16.259}, "sites": [["Sc", "3a", 0, 0, 0], ["Ta", "3a", 0, 0, 0.1746], ["N", "3a", 0, 0, 0.4238], ["N", "3a", 0, 0, 0.5895]], "relaxed_in": "r²SCAN", "starting_structure": "a calculated one from the Alexandria database"}, "ground_state": {"method": "r²SCAN", "program": "dft", "energy_above_hull_meV_per_atom": 103, "magnetic_order": "none"}, "notes_on_the_results": {"notes": ["BoltzTraP2 interpolated the bands from 1248 irreducible k-points. The sums over the Fermi surface are at 300 K, without spin–orbit coupling. The plasma frequency is Drude's, unscreened. All electrons are taken to have one mean free path λ, which isn't calculated. Correlations that make electrons heavier are left out. The figures below failed a check, so they are only a guide, and aren't given as values.", "The plasma frequency is 0.30 eV in the ab plane and 0.19 along c, with a root mean square of 0.27. The root-mean-square velocity is 3.15 × 10⁵ m/s. On their own k-mesh, these sums have 0.003 states per eV and atom at the Fermi level.", "The resistivity times λ is 2600 × 10⁻¹⁶ Ω m² in the ab plane and 3200 along c, with a harmonic mean of 2800. A product of over 999 isn't given as a value, since it is only rough, and the k-mesh's noise can make it far too low.", "With under 0.02 states per eV and atom at the Fermi level the sums are unsure, since the k-meshes may miss or misjudge such small pockets of carriers. The valence and conduction bands overlap by next to nothing, if at all, so the number of carriers depends strongly on the temperature.", "A plasma frequency under 0.2 eV may be mostly the k-mesh's noise.", "The remaining notes are on the crystal's structure and ground state.", "The crystal lies 103 meV per atom above another structure of this formula, one from the Materials Project in space group P6_3/mmc.", "The ground state's bands, in r²SCAN, touch or overlap only slightly, and that functional can close a real gap."]}, "run_times": {"this_property": ["r²SCAN single point with band energies, 4 runs (4 atoms, 1,323 k-points): from 9 s (bands at 169 k-points) to 12 s (bands at 320 k-points) on 4 vCPUs (AMD EPYC), summing to 43 s.", "r²SCAN single point with band energies (4 atoms, 1,323 k-points, bands at 1,248 k-points): 9 s on 16 vCPUs (AMD EPYC).", "BoltzTraP2, band interpolation and Boltzmann transport, 3 runs (4 atoms): from 3 s (2 bands, 169 irreducible k-points) to 13 s (3 bands, 1,248 irreducible k-points) on 4 vCPUs (AMD EPYC), summing to 20 s.", "Together these used 6.6 vCPU-minutes."]}}